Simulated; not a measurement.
{"formula": "V6PdAs", "space_group": "Pm-3", "property": "orbital make-up of the electronic states", "method": {"name": "r²SCAN, with Löwdin's projections of the states", "program": "our DFT code", "known_error": "In our tests on 61 crystals, our DFT code and VASP agreed within 0.05 eV on a centre and 1 point on a share nine times in ten, but another choice of orbitals often changes a share by 10 to 60% of itself, and typically moves a centre by 0.1 eV, or by 0.3 for an early metal's d and 0.7 for a metal's p."}, "notes": ["Our DFT code projects the states on free atoms' orbitals, made orthogonal by Löwdin's method, and our own script averages over energy, so counts and shares are approximate.", "A shell's centre is the mean energy of the middle 80% of its filled states, over all its element's atoms, and its marks are the means around their 10% and 90% points. Its count includes its share of the bonds, so a formally empty shell has one too.", "Energies are from the Fermi level, and states are counted down to −12 eV, or −17 for V 3d, As 4s and As 4p. A shell may have gaps between its marks, so its centre is a mean and needn't be a level. Weight in a distant band can pull a mark far out, and the centre too.", "Densities of states are of both spins, and are converged to about 5%, except beside narrow peaks and in dips. Those at the Fermi level are averaged over about 0.1 eV, so beside a steep edge they take in its tail.", "The rest of the states lies in shells that aren't named, such as most elements' outer s, or in no orbital, as between the atoms. Most metals' empty p shells aren't projected on, so their neighbours' counts and shares take in part of that weight."], "caution": "The crystal's structure or ground state is in some doubt; see the notes after the results.", "values": {"filled_shells": {"V 3d": {"electrons_per_atom": 4.0, "centre_eV": -1.65, "lower_mark_eV": -4.4, "upper_mark_eV": -0.3}, "Pd 4d": {"electrons_per_atom": 9.0, "centre_eV": -4.46, "lower_mark_eV": -5.1, "upper_mark_eV": -2.8}, "As 4s": {"electrons_per_atom": 1.5, "centre_eV": -12.65, "lower_mark_eV": -12.9, "upper_mark_eV": -9.1}, "As 4p": {"electrons_per_atom": 3.8, "centre_eV": -4.99, "lower_mark_eV": -6.3, "upper_mark_eV": -2.6}}, "states_at_the_fermi_level_per_eV_per_atom": 0.92, "mean_states_per_eV_per_atom_in_ranges_from_the_fermi_level": {"−1.5 to 0 eV": 1.19, "−0.3 to 0 eV": 1.18, "0 to 0.3 eV": 0.89, "0 to 1.5 eV": 0.87}, "shares_at_the_fermi_level_percent": {"V 3d": 84, "Pd 4d": 3, "As 4p": 2, "the rest": 10}, "states_at_the_fermi_level_per_eV_per_atom_of_its_element": {"V 3d": 1.03, "Pd 4d": 0.25, "As 4s": 0.023, "As 4p": 0.13}}, "structure": {"cell": {"a": 4.757}, "sites": [["V", "6f", 0.2523, 0, 0.5], ["Pd", "1a", 0, 0, 0], ["As", "1b", 0.5, 0.5, 0.5]], "relaxed_in": "r²SCAN", "starting_structure": "a calculated one, made by putting other elements into a structure from the Materials Project or the Crystallography Open Database and relaxing it with the learned potential PET-OMat"}, "ground_state": {"method": "r²SCAN", "program": "our DFT code", "energy_above_hull_meV_per_atom": 54, "magnetic_order": "ferromagnetic"}, "notes_on_the_results": {"notes": ["Within 1.5 eV of the Fermi level the density of states, per eV and atom and averaged over about 0.1 eV, is highest (1.61) at −1.45 eV. It stays above half of that from −2.28 to +0.53 eV, which reaches beyond those 1.5 eV. Within 1.5 eV of the Fermi level it is lowest (0.63) at +0.65 eV.", "The remaining notes are on the crystal's structure and ground state.", "DFT often gives a metal weak moments that the real one lacks, so this one's may not be real."]}, "run_times": {"this_property": ["Our DFT code, r²SCAN single point with density of states (8 atoms, 8×8×8 k-mesh, 14×14×14 k-mesh for the density of states, spin-polarised): 20 s on 16 vCPUs (AMD EPYC)."]}}